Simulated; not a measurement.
{"formula": "Na2CeCl6", "space_group": "R-3", "property": "electric field gradients and quadrupole couplings", "method": {"name": "r²SCAN+rVV10", "program": "dft", "known_error": "In our tests on 74 crystals, 83 quadrupole couplings of various elements lay typically 10% from the measured ones, and within 25% four times in five, though small ones can be far off."}, "notes": ["The gradients are for atoms at rest. Vzz is the tensor's principal value of largest size. A coupling is the size of eQVzz/h, for the isotope's tabulated quadrupole moment Q (Stone, IAEA, INDC(NDS)-0833, 2021).", "Spin–orbit coupling is left out, which can move the gradients at and beside Ce. In our tests it moved some heavy elements' by next to nothing, and Bi's in Bi₂Se₃ by over half.", "The remaining notes are on the crystal's structure and ground state.", "The gap of a halide in r²SCAN+rVV10 is typically 25 to 35% too narrow, by our tests."], "values": {"sites": {"Na": {"Vzz_1e21_V_per_m2": 0.22, "asymmetry": 0.0, "isotope": "23Na", "quadrupole_coupling_size_MHz": 0.548, "highest_NQR_line_MHz": 0.274}, "Ce": {"Vzz_1e21_V_per_m2": 6.17, "asymmetry": 0.0}, "Cl": {"Vzz_1e21_V_per_m2": 3.08, "asymmetry": 0.16, "Vzz_axis": "towards a neighbouring Ce", "isotope": "35Cl", "quadrupole_coupling_size_MHz": 6.09, "highest_NQR_line_MHz": 3.06}}}, "structure": {"cell": {"a": 6.984, "c": 17.393}, "sites": [["Na", "6c", 0, 0, 0.3304], ["Ce", "3a", 0, 0, 0], ["Cl", "18f", 0.0059, 0.3188, 0.0826]], "relaxed_in": "r²SCAN+rVV10", "starting_structure": "a calculated one, made by putting other elements into a structure from the Materials Project or the Crystallography Open Database and relaxing it with the learned potential PET-OMat"}, "ground_state": {"method": "r²SCAN+rVV10", "program": "dft", "energy_above_hull_meV_per_atom": 13, "magnetic_order": "none"}, "notes_on_the_results": {"notes": ["By Löwdin's projections, Cl's p orbital along the axis of Vzz holds 1.75 electrons, and the two across it 1.86 each on average. These counts move charge from anions to cations, so they compare only between sites with like neighbours, and to about 0.03 electron. In our tests an imbalance of under 0.2 electron followed the gradient poorly.", "The remaining notes are on the crystal's structure and ground state.", "Another structure of this formula, one from Alexandria in space group P4_2/mnm, lies 7 meV per atom below the crystal."]}, "run_times": {"this_property": ["r²SCAN+rVV10 single point with electric field gradients (9 atoms, 162 k-points): 32 s on 4 vCPUs (Intel Xeon).", "r²SCAN+rVV10 single point (9 atoms, 162 k-points): 42 s on 4 vCPUs (Intel Xeon).", "Together these used 4.9 vCPU-minutes."]}}